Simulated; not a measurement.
{"formula": "Na2Ru(OH)6", "space_group": "P-3", "property": "orbital make-up of the electronic states", "method": {"name": "r²SCAN+rVV10, with Löwdin's projections of the states", "program": "our DFT code", "known_error": "In our tests on 61 crystals, our DFT code and VASP agreed within 0.05 eV on a centre and 1 point on a share nine times in ten, but another choice of orbitals often changes a share by 10 to 60% of itself, and typically moves a centre by 0.1 eV, or by 0.3 for an early metal's d and 0.7 for a metal's p."}, "notes": ["Our DFT code projects the states on free atoms' orbitals, made orthogonal by Löwdin's method, and our own script averages over energy, so counts and shares are approximate.", "A shell's centre is the mean energy of the middle 80% of its filled states, over all its element's atoms, and its marks are the means around their 10% and 90% points. Its count includes its share of the bonds, so a formally empty shell has one too.", "What a shell has below the lowest energy that is counted, as in the 2s bands of N, O and F, is left out, so its count can be short.", "Energies are from the valence-band top, and states are counted down to −12 eV. A shell may have gaps between its marks, so its centre is a mean and needn't be a level. Weight in a distant band can pull a mark far out, and the centre too.", "The shares of the highest filled and the lowest empty state are means over any states that are degenerate with them. Those within 0.3 eV can differ, since a flatter band nearby can outweigh that state.", "The rest of the states lies in shells that aren't named, such as most elements' outer s, or in no orbital, as between the atoms. Most metals' empty p shells aren't projected on, so their neighbours' counts and shares take in part of that weight.", "The remaining notes are on the crystal's structure and ground state.", "Without a U, the gap in r²SCAN+rVV10 of a compound with moments on an open d shell can be several times too narrow.", "r²SCAN+rVV10 can choose the wrong magnetic order, or give one to a crystal that really has none."], "caution": "The crystal's structure or ground state is in some doubt; see the notes after the results.", "structure": {"cell": {"a": 5.801, "c": 4.518}, "sites": [["Na", "2d", "1/3", "2/3", 0.0484], ["Ru", "1a", 0, 0, 0], ["O", "6g", 0.0174, 0.2993, 0.7581], ["H", "6g", 0.1287, 0.3286, 0.5847]], "relaxed_in": "r²SCAN+rVV10", "starting_structure": "a calculated one, made by putting other elements into a structure from the Materials Project or the Crystallography Open Database and relaxing it with the learned potential PET-OMat"}, "values": {"filled_shells": {"Ru 4d": {"electrons_per_atom": 5.9, "centre_eV": -3.63, "lower_mark_eV": -7.8, "upper_mark_eV": -0.4}, "O 2p": {"electrons_per_atom": 5.0, "centre_eV": -4.54, "lower_mark_eV": -7.7, "upper_mark_eV": -2.5}, "H 1s": {"electrons_per_atom": 0.3, "centre_eV": -7.3, "lower_mark_eV": -8.2, "upper_mark_eV": -4.5}}, "shares_within_0.3_eV_of_the_valence_band_top_percent": {"Ru 4d": 70, "O 2p": 27, "H 1s": 1, "the rest": 2}, "shares_within_0.3_eV_of_the_conduction_band_bottom_percent": {"Ru 4d": 75, "O 2p": 21, "H 1s": 2, "the rest": 3}, "shares_of_the_highest_filled_state_percent": {"Ru 4d": 67, "O 2p": 30, "H 1s": 1, "the rest": 2}, "shares_of_the_lowest_empty_state_percent": {"Ru 4d": 76, "O 2p": 18, "H 1s": 2, "the rest": 4}}, "ground_state": {"method": "r²SCAN+rVV10", "program": "our DFT code", "energy_above_hull_meV_per_atom": 11, "magnetic_order": "antiferromagnetic"}, "notes_on_the_results": {"notes": ["The remaining notes are on the crystal's structure and ground state.", "The ground state leaves out spin–orbit coupling, which is strong on Ru, and can change or remove the moments, and with them the order and any gap."]}, "run_times": {"this_property": ["Our DFT code, r²SCAN+rVV10 single point with density of states (30 atoms, 150 k-points, 972-point k-mesh for the density of states, spin-polarised): 28 min on 16 vCPUs (Intel Xeon)."]}}